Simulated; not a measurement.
{"formula": "Ca2Au3Zn6", "space_group": "P-62m", "property": "optical response and colour of a metal", "method": {"name": "r²SCAN", "program": "dft", "known_error": "In our tests on 21 metals, its reflectance near 633 nm missed the measured one by 4 percentage points in the median, but by 19 to 28 in copper, TiN and AuAl₂, and in an earlier test by 38 in VN."}, "notes": ["The spectrum is that of independent particles, without local fields or spin–orbit coupling. The free electrons' damping isn't calculated, but taken as 0.1 eV. The transitions between bands are smeared by 0.1 eV, and their lifetimes, which would smooth peaks and dips, are left out.", "A reflectance is a flat surface's at normal incidence, and the colour is that of its mirror reflection in daylight. They and ε are means over polarisations. The film is free-standing and has that mean ε, and the sunlight is AM1.5G. The sphere is far smaller than the wavelength, and a value for a range is a mean over photon energy.", "r²SCAN puts the filled d bands of Au too high, so any transitions from them begin too low, in a true metal by some tenths of an eV.", "The lowest plasmon is taken as the first energy at which ε₁ rises through zero with an ε₂ under 2, or under 5 if that zero is sharp. The strongest peak of energy loss can lie far higher. Over 8 eV ε₁ often grazes zero, so the plasmon can be many eV wide, and another zero could have counted. Its energy hasn't been tested against measurement."], "values": {"unscreened_plasma_energy_of_free_electrons_eV": 5.16, "least_unscreened_plasma_energy_over_polarisations_eV": 4.59, "polarisation_of_plasmon_and_onset": "along c", "lowest_plasmon_eV": 8.13, "interband_onset_eV": null, "reflectance_percent": {"450 nm": 73, "550 nm": 75, "633 nm": 76, "650 nm": 76}, "permittivity_at_633_nm": {"ε1": -18, "ε2": 15}, "interband_ε2": {"0.5 eV": 155, "0.75 eV": 80, "1 eV": 48, "1.25 eV": 29, "1.5 eV": 24, "2 eV": 14, "3 eV": 5.7, "5 eV": 4.2}, "plasmonic_quality_−ε1/ε2_at_633_nm": 1.2, "colour_CIELAB": {"L*": 89, "a*": 1, "b*": 2, "C*": 3}, "sunlight_absorbed_by_an_opaque_piece_percent": 22, "daylight_through_a_10_nm_film_percent": 28, "width_of_hyperbolic_range_eV": 0.0, "absorption_of_a_small_sphere_in_water_um2_per_um3": {"400 to 700 nm": 17, "700 to 1350 nm": 2.9}, "mean_interband_ε2_from_800_to_2500_nm": 57}, "structure": {"cell": {"a": 7.795, "c": 4.023}, "sites": [["Ca", "2c", "1/3", "2/3", 0], ["Au", "3g", 0.3939, 0, 0.5], ["Zn", "3f", 0.1867, 0, 0], ["Zn", "3g", 0.7228, 0, 0.5]], "relaxed_in": "r²SCAN", "starting_structure": "a calculated one from the Alexandria database"}, "ground_state": {"method": "r²SCAN", "program": "dft", "energy_above_hull_meV_per_atom": 44, "magnetic_order": "none"}, "notes_on_the_results": {"notes": ["The free electrons' plasma energy is 5.16 eV (4.6 across c and 6.1 along c). The plasmon is given for light polarised along c, where the crystal conducts best. With the transitions between bands, the lowest plasmon lies at 8.13 eV, where that polarisation's ε₁ rises through zero and ε₂, with the free electrons' part, is 1.9.", "Up to 8 eV, the mean ε₂ of the transitions between bands has a local peak of 4.6 at 5.4 eV. For light polarised along c, the ε₂ of the transitions between bands is already over 1 at 0.3 eV, the lowest energy that is looked at, so no onset is given. A clear window, in which it stays under 1 just above the plasmon, is looked for only where the plasmon lies under 5 eV.", "At 633 nm, depending on the polarisation, it reflects 74% across c and 80% along c, a contrast of 5 points by the unrounded values.", "Between 0.5 and 5 eV, a small sphere of it in water absorbs with its most prominent peak at 3.80 eV, where its cross-section for each volume is 128 μm² per μm³ and ε is −3.6 + 2.7i for the polarisation that absorbs most. The sphere's plasmon needs ε₁ near −3.5 and a small ε₂."]}, "run_times": {"this_property": ["r²SCAN single point with independent-particle optics (11 atoms, 396 k-points, 150 bands, k·p interpolation between the k-points): 2.2 min on 4 vCPUs (AMD EPYC)."]}}